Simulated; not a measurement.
{"formula": "LaAu2Sn2", "space_group": "P4/nmm", "property": "Mössbauer parameters", "of": {"nucleus": "119Sn"}, "method": {"name": "r²SCAN", "program": "dft", "known_error": "In our tests its isomer shifts missed 27 measured ones by 0.12 mm/s on average, and its splittings were typically a quarter off, and too large for tin(II)."}, "notes": ["The parameters are for atoms at rest. Velocities are for the γ ray of 23.87 keV. The splitting has the sign of eQVzz, for the excited level's tabulated quadrupole moment Q of −132 mb (Stone, IAEA, INDC(NDS)-0833, 2021). A site's number counts its element's sites in the structure's order.", "The isomer shift is against CaSnO₃ or SnO₂, from the density at the nucleus by a straight line that is fitted to the measured shifts of 27 sites. How well it ranks similar crystals hasn't been tested.", "Spin–orbit coupling is left out, which can move the gradients at and beside Au and Sn. In our tests it moved some heavy elements' by next to nothing, and Bi's in Bi₂Se₃ by over half."], "structure": {"origin_choice": 2, "cell": {"a": 4.676, "c": 11.2}, "sites": [["La", "2c", 0.25, 0.25, 0.2338], ["Au", "2a", 0.75, 0.25, 0], ["Au", "2c", 0.25, 0.25, 0.6353], ["Sn", "2b", 0.75, 0.25, 0.5], ["Sn", "2c", 0.25, 0.25, 0.8709]], "relaxed_in": "r²SCAN", "starting_structure": "a calculated one from the Open Quantum Materials Database"}, "values": {"sites": {"Sn1": {"isomer_shift_mm_per_s": 2.11, "quadrupole_splitting_mm_per_s": 1.03, "Vzz_1e21_V_per_m2": -12.4, "asymmetry": 0, "Vzz_axis": "along c"}, "Sn2": {"isomer_shift_mm_per_s": 1.69, "quadrupole_splitting_mm_per_s": -0.09, "Vzz_1e21_V_per_m2": 1.03, "asymmetry": 0, "Vzz_axis": "along c (towards a neighbouring Au)"}}, "mean_isomer_shift_mm_per_s": 1.9}, "ground_state": {"method": "r²SCAN", "program": "dft", "energy_above_hull_meV_per_atom": 0, "magnetic_order": "none"}, "notes_on_the_results": {"notes": ["At Sn2, a coarser mesh of k-points changes the quadrupole splitting by 0.01 mm/s.", "By Löwdin's projections, Sn1's valence shell holds 1.55 s and 2.86 p electrons, of which the p orbital along the axis of Vzz holds 1.11 electrons, and the two across it 0.88 each on average; Sn2's valence shell holds 1.47 s and 3.16 p electrons, of which the p orbital along the axis of Vzz holds 1.04 electrons, and the two across it 1.06 each on average. These counts move charge from anions to cations, so they compare only between sites with like neighbours, and to about 0.03 electron. In our tests such counts followed large changes of a gradient, but not always those of about 10%. In a few test crystals an s electron was worth about +3.6 mm/s of shift, and a p electron −0.4."]}, "run_times": {"this_property": ["r²SCAN single point with electric field gradients, 2 runs (10 atoms): 11 s (768 k-points) and 16 s (1,620 k-points) on 16 vCPUs (AMD EPYC).", "r²SCAN single point (10 atoms, 384 k-points): 31 s on 4 vCPUs (AMD EPYC).", "Together these used 9.3 vCPU-minutes."]}}